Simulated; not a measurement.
{"formula": "LaGdIr2P2O2", "space_group": "P4mm", "property": "magnetic ground state among collinear orders", "method": {"name": "r²SCAN", "program": "dft", "known_error": "On compounds whose moments are Gd's in our tests, it told rightly whether a magnet has a net moment or is an antiferromagnet in 74 of 88, and gave a net moment to 14 of the 68 antiferromagnets. Its competing phases and elements may have used any of our builds. Put on one zero, their energies agreed within 0.13 meV per atom in nine of ten, but about one magnetic run in fifty ended in another state."}, "notes": ["The moments are spins alone, and a site's is that within a sphere whose radius is about 0.4 of its atom's shortest bond.", "The values with spin–orbit coupling rest on a further run, with no atom moved and the spins started along c. All the others leave it out.", "r²SCAN can choose the wrong magnetic order in a metal."], "caution": "Some of these results are doubtful; see the notes after them.", "structure": {"cell": {"a": 3.974, "c": 8.431}, "sites": [["La", "1a", 0, 0, 0], ["Gd", "1b", 0.5, 0.5, 0.2832], ["Ir", "2c", 0.5, 0, 0.6346], ["P", "1a", 0, 0, 0.4833], ["P", "1b", 0.5, 0.5, 0.7872], ["O", "2c", 0.5, 0, 0.1509]], "relaxed_in": "r²SCAN", "starting_structure": "a calculated one from the Open Quantum Materials Database"}, "values": {"magnetic_order": "antiferromagnetic", "kind_of_order_is_decided_in_this_method": false, "net_moment_μB_per_formula_unit": 0.0, "site_moments_μB": {"Gd": [6.84, -6.84]}, "with_spin_orbit": {"sizes_of_spin_moments_μB": {"Gd": 6.82}}, "without_it_on_the_same_k_points": {"sizes_of_spin_moments_μB": {"Gd": 6.84}}, "list_of_orders": [{"order": "the ground state's order (spins opposed in all of the Gd–Gd pairs at 3.97 Å and all at 8.43 Å)", "energy_meV_per_magnetic_atom": -3.9}, {"order": "spins opposed in all of the Gd–Gd pairs at 3.97 Å and none at 8.43 Å", "energy_meV_per_magnetic_atom": -3.4}, {"order": "spins opposed in half of the Gd–Gd pairs at 3.97 Å and all at 8.43 Å", "energy_meV_per_magnetic_atom": -2.0}, {"order": "spins opposed in half of the Gd–Gd pairs at 3.97 Å and none at 8.43 Å", "energy_meV_per_magnetic_atom": -1.7}, {"order": "parallel spins", "energy_meV_per_magnetic_atom": 0}]}, "ground_state": {"method": "r²SCAN", "program": "dft", "energy_above_hull_meV_per_atom": 3}, "notes_on_the_results": {"notes": ["By their coarse meshes of k-points, the list's energies can be several meV off.", "The magnetic order is undecided, since the lowest states are too close to rank with confidence. One of them has a net moment of 7.0 μB per formula unit, and the values are for another. Spins are opposed in all of the Gd–Gd pairs at 3.97 Å and in none at 5.62 Å. The spins form alternating (111) layers, 2.7 Å apart.", "This is the lowest state found from six collinear starts. The list's distances and energies, per Gd, are from rougher runs with fewer k-points, on the structure relaxed from parallel spins. With the full k-points, and relaxed only where that promised a gain, this state lies 4.0 meV per Gd below parallel spins. Relaxing this order promised next to no gain, so its structure is the one to which the parallel start relaxed. The list leaves out further states, from +0.1 up."]}}